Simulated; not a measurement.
{"molecule": "HfCpCl2", "what": "The cross section and rate for the ionisation of dichloro(cyclopentadienyl)hafnium by electrons, with its polarisability, in the gas", "formula": "C5H5Cl2Hf", "ligands": {"Cp": "cyclopentadienyl"}, "about": "Each species is calculated as one molecule in vacuum, in its lowest form found. Molecules are chosen to fill series, and some have never been made.", "series": ["The ions of MCpCl2, in the gas", "The ions of HfCl2X, in the gas", "The ions of HfCpX2, in the gas", "The ions of HfCpₙCl2, in the gas", "The ions of HfCp₃₋ₙClₙ, in the gas", "The ions of HfCpClₙ, in the gas"], "method": {"structure": "The lowest form found of the neutral, a doublet, from starts that the learned potential OrbMol-v2 proposed. It was relaxed in ωB97X-D3(BJ), in PySCF.", "cross_section": "The binary-encounter-Bethe (BEB) model of Kim and Rudd (Phys. Rev. A 50, 3954), a formula with no fitted constant, on the binding and kinetic energies of Hartree–Fock orbitals from PySCF 2.15.1. Those are in def2-TZVP. The level with the largest share (100%) of the orbital that ωB97X-D3(BJ)'s ion lacks is moved to ωB97M-V's vertical ionisation energy, as is any that lies above that, and the others keep Hartree–Fock's energies, which are often too deep. The rates depend strongly on those levels, so they're rougher than the peak. It's the total over all the ions that a collision gives, but leaves out excitation followed by autoionisation. Orbitals of like energies are listed together. Atoms beyond Ne have that basis uncontracted, and SBKJC core potentials, after Huo and Kim (Chem. Phys. Lett. 319, 576). Ionisation from those cores is left out.", "on_G₀W₀'s_levels": "The same sum, on ωB97X-D3(BJ)'s orbitals in that basis, with their binding energies from PySCF's G₀W₀ (density-fitted, by analytic continuation), and with no level moved. Each estimates a band of the photoelectron spectrum, without spin–orbit coupling, though beyond about 20 eV a real band often breaks up into satellites. Levels that DFT puts deeper than 40 eV only keep DFT's energies, and are marked so. A level's make-up is Löwdin's, in the free atoms' orbitals. Each spin has levels of its own, which only roughly stand for the ion's multiplets.", "dipole_and_polarisability": "ωB97M-V without its VV10 term, in PySCF, with all electrons in x2c-TZVPPall and diffuse functions. The polarisability is the electronic part alone, from the dipole in small static fields."}, "checks_against_measurements": ["On 1 measured peak cross section of a transition metal's compound, BEB on Hartree–Fock's levels is off by 0.30 Å² (2.0%), but that is too few to judge. BEB on G₀W₀'s levels is off by 9.7%.", "The rates, and the cross sections away from the peak, aren't checked.", "On 23 measured first photoelectron bands of transition metals' compounds (mostly closed shells), G₀W₀ is off by a mean of 0.25 eV (2.6%) and at most 0.7 eV, which passes the limit of 5% that was set beforehand. Their deeper levels aren't checked.", "On 16 measured polarisabilities (of hydrides, halides, three metallocenes and OsO4), ωB97M-V is off by a mean of 0.31 Å³ (3.6%), which passes the limit of 6% that was set beforehand, as do its trends. It had no case like this one, so this counts as unchecked."], "vertical_ionisation_energy_eV": {"ωB97M-V": 6.82, "PBE0-D3(BJ)": 6.85, "r²SCAN-D4": 6.92, "B2GP-PLYP-D3(BJ)": 6.79, "CCSD(T)": 6.84}, "Hartree–Fock_orbitals_[binding_eV,kinetic_eV,electrons]": [[7.8, 28.1, 1, "moved to the ionisation energy"], [10.0, 29.6, 2], [10.2, 29.0, 2], [12.3, 22.3, 6], [12.6, 21.7, 2], [13.4, 25.6, 4], [15.2, 36.6, 4], [15.8, 25.9, 2], [16.0, 33.5, 4], [20.1, 26.0, 2], [21.0, 35.8, 4], [27.1, 41.3, 4], [28.5, 15.7, 4], [32.8, 38.6, 2], [44.0, 44.2, 1], [45.4, 42.6, 5], [81.7, 33.0, 2], [306.6, 435.9, 10]], "BEB_cross_section_Å²": {"8 eV": 0.213, "10 eV": 0.572, "12 eV": 1.38, "15 eV": 3.73, "20 eV": 8.32, "30 eV": 14.6, "50 eV": 19.6, "70 eV": 20.6, "100 eV": 19.9, "200 eV": 15.6, "500 eV": 9.06, "1000 eV": 5.47}, "its_peak": {"eV": 71, "Å²": 20.6}, "BEB_rate_coefficient_for_Maxwellian_electrons_m³_per_s": {"kT = 2 eV": {"value": 9.5e-16, "with_the_methods'_highest_and_lowest_ionisation_energies": [9.1e-16, 9.6e-16]}, "kT = 3 eV": {"value": 5.8e-15, "with_the_methods'_highest_and_lowest_ionisation_energies": [5.6e-15, 5.8e-15]}, "kT = 5 eV": {"value": 3.2e-14, "with_the_methods'_highest_and_lowest_ionisation_energies": [3.2e-14, 3.2e-14]}, "kT = 10 eV": {"value": 1.5e-13, "with_the_methods'_highest_and_lowest_ionisation_energies": [1.5e-13, 1.5e-13]}}, "on_G₀W₀'s_levels": {"G₀W₀_levels_[binding_eV,kinetic_eV,electrons,make-up]": [[6.8, 28.0, 1, "71% Hf 5d, 20% Hf 6s"], [9.7, 30.9, 2, "74% C 2p, 20% Cl 3p"], [10.0, 30.8, 2, "86% C 2p"], [11.6, 22.7, 6, "90% Cl 3p"], [11.9, 21.9, 2, "88% Cl 3p"], [12.5, 26.0, 4, "78% Cl 3p"], [13.9, 37.2, 4, "78% C 2p"], [14.3, 25.8, 2, "81% C 2p"], [14.5, 34.8, 4, "70% C 2p, 26% H 1s"], [18.3, 26.4, 2, "56% C 2p, 29% H 1s"], [18.7, 36.7, 4, "49% C 2p, 25% C 2s"], [23.3, 42.1, 4, "54% C 2s, 29% C 2p"], [24.0, 15.7, 4, "89% Cl 3s"], [27.8, 39.1, 2, "61% C 2s, 24% C 2p"], [41.1, 43.0, 3, "97% Hf 5p", "DFT's"], [41.5, 42.8, 3, "97% Hf 5p", "DFT's"], [73.5, 33.6, 2, "98% Hf 5s", "DFT's"], [280.6, 435.4, 10, "99% C 1s", "DFT's"]], "BEB_cross_section_Å²": {"8 eV": 0.227, "10 eV": 0.623, "12 eV": 1.62, "15 eV": 4.69, "20 eV": 10.0, "30 eV": 17.1, "50 eV": 22.4, "70 eV": 23.3, "100 eV": 22.3, "200 eV": 17.3, "500 eV": 9.97, "1000 eV": 6.0}, "its_peak": {"eV": 68, "Å²": 23.3}, "BEB_rate_coefficient_for_Maxwellian_electrons_m³_per_s": {"kT = 2 eV": 1.1e-15, "kT = 3 eV": 6.9e-15, "kT = 5 eV": 3.8e-14, "kT = 10 eV": 1.8e-13}, "agreement": "Its first level, at 6.77 eV, is 1% below ωB97M-V's vertical ionisation energy without its spin–orbit shift. Its peak is 13% above that on Hartree–Fock's levels, and its rate at kT = 3 eV is 20% above theirs."}, "in_ωB97M-V": {"dipole_moment_D": 3.52, "mean_polarisability_Å³": 17.7}, "atoms_in_ωB97X-D3(BJ)_Å": "Hf 0.000 0.000 0.000; C 0.220 1.053 -2.195; C -0.559 1.964 -1.427; C -1.784 1.340 -1.107; C -1.783 0.034 -1.673; C -0.551 -0.131 -2.368; H 1.207 1.248 -2.614; H -0.244 2.956 -1.102; H -2.578 1.769 -0.494; H -2.598 -0.688 -1.623; H -0.236 -1.027 -2.904; Cl -0.057 1.170 2.047; Cl 1.083 -2.092 0.039", "run_times": ["ωB97X-D3(BJ) relaxations of a neutral species, with its vibrations, and its single points in four functionals and with spin–orbit coupling, and its ions at that structure, its Hartree–Fock orbitals and its dipole in small fields, in PySCF (13 atoms): 1,388 s on 8 vCPUs (AMD EPYC).", "ωB97X-D3(BJ) single points of a neutral and its cation, with the neutral's Hartree–Fock orbitals and G0W0 levels, in PySCF (13 atoms): 225 s on 8 vCPUs (Intel Xeon)."]}